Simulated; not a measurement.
{"formula": "Ag2TeS3", "space_group": "Cc", "property": "orbital make-up of the electronic states", "method": {"name": "r²SCAN, with Löwdin's projections of the states", "program": "our DFT code", "known_error": "In our tests on 61 crystals, our DFT code and VASP agreed within 0.05 eV on a centre and 1 point on a share nine times in ten, but another choice of orbitals often changes a share by 10 to 60% of itself, and typically moves a centre by 0.1 eV, or by 0.3 for an early metal's d and 0.7 for a metal's p."}, "notes": ["Our DFT code projects the states on free atoms' orbitals, made orthogonal by Löwdin's method, and our own script averages over energy, so counts and shares are approximate.", "A shell's centre is the mean energy of the middle 80% of its filled states, over all its element's atoms, and its marks are the means around their 10% and 90% points. Its count includes its share of the bonds, so a formally empty shell has one too.", "Energies are from the valence-band top, and states are counted down to −12 eV, or −17 for Te 5s, Te 5p and S 3p. A shell may have gaps between its marks, so its centre is a mean and needn't be a level. Weight in a distant band can pull a mark far out, and the centre too.", "The shares of the highest filled and the lowest empty state are means over any states that are degenerate with them. Those within 0.3 eV can differ, since a flatter band nearby can outweigh that state.", "The rest of the states lies in shells that aren't named, such as most elements' outer s, or in no orbital, as between the atoms. At the lowest empty state it is so large that the named shells are a poor description. Most metals' empty p shells aren't projected on, so their neighbours' counts and shares take in part of that weight.", "These states are calculated without spin–orbit coupling, which would split Te 5p.", "The remaining notes are on the crystal's structure and ground state.", "r²SCAN puts Cu's and Ag's filled d levels too high, so such a compound's gap is typically 0.6 to 1.1 eV too narrow, and can close."], "values": {"filled_shells": {"Ag 4d": {"electrons_per_atom": 9.8, "centre_eV": -3.0, "lower_mark_eV": -4.2, "upper_mark_eV": -1.3}, "Te 5s": {"electrons_per_atom": 1.8, "centre_eV": -12.05, "lower_mark_eV": -15.2, "upper_mark_eV": -5.1}, "Te 5p": {"electrons_per_atom": 3.2, "centre_eV": null, "lower_mark_eV": null, "upper_mark_eV": -1.8}, "S 3p": {"electrons_per_atom": 4.7, "centre_eV": -2.9, "lower_mark_eV": -5.6, "upper_mark_eV": -0.5}}, "shares_within_0.3_eV_of_the_valence_band_top_percent": {"S 3p": 65, "Ag 4d": 28, "Te 5p": 2, "Te 5s": 1, "the rest": 4}, "shares_within_0.3_eV_of_the_conduction_band_bottom_percent": {"Te 5p": 40, "S 3p": 32, "Ag 4d": 2, "Te 5s": 2, "the rest": 24}, "shares_of_the_highest_filled_state_percent": {"S 3p": 66, "Ag 4d": 29, "Te 5p": 1, "the rest": 5}, "shares_of_the_lowest_empty_state_percent": {"Te 5p": 36, "S 3p": 21, "Ag 4d": 1, "Te 5s": 1, "the rest": 41}}, "structure": {"cell": {"a": 6.831, "b": 11.555, "c": 7.996, "beta": 115.89}, "sites": [["Ag", "4a", 0, 0.0501, 0], ["Ag", "4a", 0.0033, 0.2802, 0.4541], ["Te", "4a", 0.0154, 0.3956, 0.986], ["S", "4a", 0.2317, 0.2289, 0.101], ["S", "4a", 0.2604, 0.4598, 0.6804], ["S", "4a", 0.2814, 0.128, 0.6374]], "relaxed_in": "r²SCAN", "starting_structure": "a measured one from the Crystallography Open Database"}, "ground_state": {"method": "r²SCAN", "program": "our DFT code", "energy_above_hull_meV_per_atom": 0, "magnetic_order": "none"}, "notes_on_the_results": {"notes": ["Part of Te 5p lies far down, among the s bands, which pull its lower mark down to −12.1 eV, and can pull its centre too, which comes out at −5.19 eV, so neither is given as a value."]}, "run_times": {"this_property": ["Our DFT code, r²SCAN single point with density of states (12 atoms, 100 k-points, 800-point k-mesh for the density of states): 61 s on 16 vCPUs (AMD EPYC)."]}}